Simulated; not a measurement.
{"formula": "C8H14O5", "space_group": "P2_1", "property": "orbital make-up of the electronic states", "method": {"name": "r²SCAN+rVV10, with Löwdin's projections of the states", "program": "our DFT code", "known_error": "In our tests on 61 crystals, our DFT code and VASP agreed within 0.05 eV on a centre and 1 point on a share nine times in ten, but another choice of orbitals often changes a share by 10 to 60% of itself, and typically moves a centre by 0.1 eV, or by 0.3 for an early metal's d and 0.7 for a metal's p."}, "notes": ["Our DFT code projects the states on free atoms' orbitals, made orthogonal by Löwdin's method, and our own script averages over energy, so counts and shares are approximate.", "A shell's centre is the mean energy of the middle 80% of its filled states, over all its element's atoms, and its marks are the means around their 10% and 90% points. Its count includes its share of the bonds, so a formally empty shell has one too.", "What a shell has below the lowest energy that is counted, as in the 2s bands of N, O and F, is left out, so its count can be short.", "Energies are from the valence-band top, and states are counted down to −12 eV. A shell may have gaps between its marks, so its centre is a mean and needn't be a level. Weight in a distant band can pull a mark far out, and the centre too.", "The shares of the highest filled and the lowest empty state are means over any states that are degenerate with them. Those within 0.3 eV can differ, since a flatter band nearby can outweigh that state.", "The rest of the states lies in shells that aren't named, such as most elements' outer s, or in no orbital, as between the atoms.", "The remaining notes are on the crystal's structure and ground state.", "In a crystal of molecules, the gap in r²SCAN+rVV10 was typically 35 to 45% narrower than by G₀W₀ in our tests."], "structure": {"cell": {"a": 6.166, "b": 6.216, "c": 10.764, "beta": 93.57}, "sites": [["C", "2a", 0.0086, 0, 0.0693], ["C", "2a", 0.0023, 0.5745, 0.6224], ["C", "2a", 0.2204, 0.3781, 0.7723], ["C", "2a", 0.2482, 0.1669, 0.6982], ["C", "2a", 0.4063, 0.0371, 0.7837], ["C", "2a", 0.4364, 0.3953, 0.8485], ["C", "2a", 0.4154, 0.4678, 0.3018], ["C", "2a", 0.4282, 0.6412, 0.4025], ["H", "2a", 0.0014, 0.7308, 0.5776], ["H", "2a", 0.0035, 0.4477, 0.5523], ["H", "2a", 0.0537, 0.1489, 0.1181], ["H", "2a", 0.1436, 0.062, 0.3258], ["H", "2a", 0.1279, 0.5287, 0.9982], ["H", "2a", 0.146, 0.9416, 0.0202], ["H", "2a", 0.0922, 0.0879, 0.6779], ["H", "2a", 0.1746, 0.5817, 0.1973], ["H", "2a", 0.3329, 0.9007, 0.829], ["H", "2a", 0.3265, 0.7791, 0.3725], ["H", "2a", 0.4305, 0.4874, 0.9343], ["H", "2a", 0.3795, 0.5839, 0.4924], ["H", "2a", 0.4583, 0.3112, 0.3424], ["H", "2a", 0.4449, 0.9709, 0.2098], ["O", "2a", 0.0416, 0.3337, 0.8448], ["O", "2a", 0.1937, 0.5666, 0.7032], ["O", "2a", 0.2094, 0.4465, 0.2394], ["O", "2a", 0.3479, 0.2006, 0.5834], ["O", "2a", 0.495, 0.1796, 0.8795]], "relaxed_in": "r²SCAN+rVV10", "starting_structure": "a measured one from the Crystallography Open Database"}, "values": {"filled_shells": {"C 2p": {"electrons_per_atom": 2.6, "centre_eV": -5.26, "lower_mark_eV": -8.8, "upper_mark_eV": -1.8}, "H 1s": {"electrons_per_atom": 0.7, "centre_eV": -5.21, "lower_mark_eV": -9.9, "upper_mark_eV": -1.5}, "O 2p": {"electrons_per_atom": 4.4, "centre_eV": -3.62, "lower_mark_eV": -8.1, "upper_mark_eV": -0.6}}, "shares_within_0.3_eV_of_the_valence_band_top_percent": {"O 2p": 64, "C 2p": 26, "H 1s": 7, "the rest": 3}, "shares_within_0.3_eV_of_the_conduction_band_bottom_percent": {"H 1s": 32, "C 2p": 31, "O 2p": 5, "the rest": 32}, "shares_of_the_highest_filled_state_percent": {"O 2p": 65, "C 2p": 25, "H 1s": 7, "the rest": 3}, "shares_of_the_lowest_empty_state_percent": {"C 2p": 37, "H 1s": 26, "O 2p": 5, "the rest": 32}}, "ground_state": {"method": "r²SCAN+rVV10", "program": "our DFT code", "energy_above_hull_meV_per_atom": 249, "magnetic_order": "none"}, "notes_on_the_results": {"notes": ["The remaining notes are on the crystal's structure and ground state.", "Its volume ends 9% smaller than in the measured structure from which it began. The calculation leaves out thermal and zero-point expansion."]}, "run_times": {"this_property": ["Our DFT code, r²SCAN+rVV10 single point with density of states (54 atoms, 48 k-points, 486-point k-mesh for the density of states): 78 s on 16 vCPUs (AMD EPYC)."]}}